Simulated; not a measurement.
{"formula": "Zn3TeSe2", "space_group": "Cc", "property": "point defect", "of": {"defect": "Fe on Zn's site", "site": ["Zn", "4a", 0.0264, 0.4066, 0.0202]}, "method": {"name": "r²SCAN+rVV10 supercell at one k-point, searched from several starting structures in PBEsol, corrected for its size, and set against HSE06's band edges", "program": "VASP 6.6.1, with our DFT code for the band edges and the permittivity, and pydefect 0.10.1 for the correction", "known_error": "Twenty-nine levels of Ti to Cu, nearly all in tetrahedral semiconductors, were 0.2 eV from measured ones on average, but both in gaps of over 3.5 eV were 0.8 too high; formation energies were 0.5 eV off for Schottky and Frenkel pairs, nearly all in halides, and a like calculation of neutral oxygen vacancies was 0.8 eV off."}, "notes": ["Where Fe has a partly filled d or f shell, its levels are less sure, since r²SCAN misplaces such a shell.", "An electron that might trap itself beside it wasn't sought. Only the nearest neighbours are listed, so longer bonds may be left out.", "The remaining notes are on the crystal's structure and ground state.", "The gap in r²SCAN+rVV10 is typically 20 to 30% too narrow, by our tests.", "With spin–orbit coupling a gap in r²SCAN+rVV10 is usually too narrow, so it needn't be nearer the real one than the gap without."], "caution": "Some of these results are doubtful; see the notes after them.", "values": {"host_band_gap_eV": 2.27, "stable_charges": [1, 0, -1], "transition_levels": [{"charges": "+1/0", "above_valence_band_eV": 0.56, "below_conduction_band_eV": 1.71}, {"charges": "0/-1", "above_valence_band_eV": 1.97, "below_conduction_band_eV": 0.3}], "formation_energy_with_fermi_level_at_valence_band_top_eV": {"+1": -0.14, "0": 0.42, "-1": 2.39}, "formation_energy_with_fermi_level_in_mid_gap_eV": 0.42, "growth_for_these_energies": {"favours_the_defect": "most", "chemical_potentials_from_elements_at_0_K_eV": {"Fe": 0.0, "Zn": -0.86}, "in_equilibrium_with": ["the phases into which the crystal would decompose, in its place", "solid ZnTe from the Materials Project", "solid FeTe from the Materials Project"]}, "unpaired_electrons": {"+1": 5, "0": 4, "-1": 3}, "capture_of_a_carrier": {"charge_before": 1, "captures": "electron", "zero_phonon_line_eV": 1.72, "relaxation_energy_eV": 0.16, "mean_phonon_energy_meV": 21, "huang_rhys_factor": 7.5, "classical_barrier_to_nonradiative_capture_eV": 3.85, "emission_peak_if_radiative_eV": 1.56, "emission_width_at_300_K_eV": 0.22}}, "structure": {"cell": {"a": 7.088, "b": 12.278, "c": 7.086, "beta": 109.43}, "sites": [["Zn", "4a", 0, 0.0824, 0], ["Zn", "4a", 0.0215, 0.2409, 0.5016], ["Zn", "4a", 0.0264, 0.4066, 0.0202], ["Te", "4a", 0.3911, 0.0853, 0.1315], ["Se", "4a", 0.39, 0.2541, 0.6326], ["Se", "4a", 0.3912, 0.4172, 0.1319]], "relaxed_in": "r²SCAN+rVV10", "starting_structure": "a calculated one from the Alexandria database"}, "ground_state": {"method": "r²SCAN+rVV10", "program": "our DFT code", "energy_above_hull_meV_per_atom": 14, "magnetic_order": "none"}, "notes_on_the_results": {"notes": ["Charges from +2 to −2 were calculated, in a supercell of 48 atoms whose images lie 10.8 Å apart. There, at one mean-value k-point, away from Γ, VASP relaxed 27 defect structures with PBEsol, and then, with r²SCAN+rVV10, the best at each charge that the defect held. A relaxation stops, often at its first step in the second functional, once it is predicted to gain under 4 meV more in the first or 8 meV in the second, and that gain is counted. One that runs out of steps may have up to 50 meV left. The size correction (after Kumagai and Oba) uses a static permittivity of 9.8. Of three sites it is on the one that is lowest at a charge of 0, by 0.16 and 0.29 eV in PBEsol. Its other charges were started only there, and on another site its levels may differ.", "Aligned by the mean electrostatic potential, HSE06's valence-band top lies 0.29 eV below r²SCAN+rVV10's, and its conduction-band bottom 0.25 eV above r²SCAN+rVV10's, whose gap is 1.73 eV with the supercell's settings. These values leave out spin–orbit coupling, which narrows the ground state's gap by 0.16 eV. Unless it is said below, a deep level stays put while those edges move, so its depth changes by that edge's shift.", "At a charge of 0, with four unpaired electrons and 93% of the atoms' spin on one Fe, it has 2 Se at 2.44 Å and 2 Te at 2.64 Å, where Zn had 2 Se at 2.44 Å and 2 Te at 2.61 Å. At a charge of −1, with three unpaired electrons and 98% of the atoms' spin on one Fe, it has 2 Se at 2.42 Å and 2 Te at 2.59 Å, where Zn had 2 Se at 2.44 Å and 2 Te at 2.61 Å. At a charge of +1, with five unpaired electrons and 83% of the atoms' spin on one Fe, it has 2 Se at 2.42 Å and 2 Te at 2.60 Å, where Zn had 2 Se at 2.44 Å and 2 Te at 2.61 Å.", "These energies put the crystal 14 meV per atom above its competing phases of other formulas, which is within the functional's error, so it is taken as level with them, which narrows the chemical potentials' range or fixes them.", "At a charge of +1 the defect can capture an electron from the conduction-band bottom, which frees 1.72 eV. The atoms then move, by 1.5 amu^½ Å in mass-weighted distance, and give 0.16 eV to phonons, so the emission peaks at 1.56 eV. Of that relaxation, 0.07 eV is the correction for the cell's size, mostly for the ions' polarisation beyond it. The motion and its forces are only those within the cell. By the forces that set off that motion, the phonons' mean energy is 21 meV, and so the Huang–Rhys factor is 7.5. That makes the band 0.14 eV wide at half its height in the cold, and 0.22 eV at 300 K. The two states' parabolas cross 3.8 eV up, which is the classical barrier to capture without light. Any error in HSE06's gap passes into these energies. Stiff modes rule the phonons' mean energy, so the Huang–Rhys factor is a lower bound. This isn't the light of a transition within Fe's own d or f shells, which wasn't calculated. In our tests in GaN, this method's emission peaks were 0.15 to 0.9 eV too low.", "With the Fermi level at the valence-band top, the formation energy is 1.44 eV at a charge of +2. By these runs that charge is never stable, and in a larger cell the defect may not keep it.", "With the Fermi level less than 0.14 eV above the valence-band top its energy is below zero, so it would form until it had pushed the Fermi level back."]}, "run_times": {"this_property": ["Our DFT code, r²SCAN single point (12 atoms, 36 k-points): 19 s on 4 vCPUs (Intel Xeon Platinum 8259CL).", "Our DFT code, r²SCAN single point (12 atoms, 135 k-points): 13 s on 16 vCPUs (Intel Xeon).", "Our DFT code, r²SCAN single point with band energies (12 atoms, 36 k-points, bands at 64 k-points): 9 s on 16 vCPUs (AMD EPYC).", "Our DFT code, r²SCAN single point with band energies, 2 runs (12 atoms): 10 s (36 k-points, bands at 5 k-points) and 36 s (4×4×4 k-mesh, bands at 4 k-points) on 4 vCPUs.", "Our DFT code, HSE06 single point (12 atoms, 36 k-points): 76 s on 16 vCPUs (AMD EPYC).", "Our DFT code, r²SCAN DFPT Γ-point phonons, permittivity and Born charges with their ground state (12 atoms, 60 k-points, 6×6×6 k-mesh for the density and further k-points of its own for the field's response): 10 s on one H100 GPU.", "pydefect, finite-size charge corrections, 27 runs: 2 to 3 s each on 4 vCPUs, summing to 66 s.", "Its runs, timed or not, include those on the perfect crystal, and any on an element, but not those behind its hull of competing phases."]}}